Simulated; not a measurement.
{"formula": "SrAlAs", "space_group": "Pnma", "property": "optical response and colour of a metal", "method": {"name": "r²SCAN+rVV10", "program": "dft", "known_error": "In our tests on 21 metals, its reflectance near 633 nm missed the measured one by 4 percentage points in the median, but by 19 to 28 in copper, TiN and AuAl₂, and in an earlier test by 38 in VN."}, "notes": ["The spectrum is that of independent particles, without local fields or spin–orbit coupling. The free electrons' damping isn't calculated, but taken as 0.1 eV. The transitions between bands are smeared by 0.1 eV, and their lifetimes, which would smooth peaks and dips, are left out.", "A reflectance is a flat surface's at normal incidence, and the colour is that of its mirror reflection in daylight. They and ε are means over polarisations. The film is free-standing and has that mean ε, and the sunlight is AM1.5G. The sphere is far smaller than the wavelength, and a value for a range is a mean over photon energy."], "caution": "Some of these results are doubtful; see the notes after them.", "structure": {"cell": {"a": 7.415, "b": 4.719, "c": 8.899}, "sites": [["Sr", "4c", 0.1288, 0.25, 0.1647], ["Al", "4c", 0.4915, 0.25, 0.924], ["As", "4c", 0.163, 0.25, 0.8207]], "relaxed_in": "r²SCAN+rVV10", "starting_structure": "a calculated one from the Alexandria database"}, "values": {"unscreened_plasma_energy_of_free_electrons_eV": null, "polarisation_of_plasmon_and_onset": "none, as they are those of the mean ε", "lowest_plasmon_eV": null, "interband_onset_eV": null, "reflectance_percent": {"450 nm": 42, "550 nm": 41, "633 nm": 39, "650 nm": 39}, "permittivity_at_633_nm": {"ε1": 16, "ε2": 9.6}, "interband_ε2": {"0.5 eV": 18, "0.75 eV": 5.9, "1 eV": 4.0, "1.25 eV": 3.8, "1.5 eV": 3.8, "2 eV": 10, "3 eV": 14, "5 eV": 7.9}, "colour_CIELAB": {"L*": 70, "a*": -1, "b*": -2, "C*": 2}, "sunlight_absorbed_by_an_opaque_piece_percent": 62, "daylight_through_a_10_nm_film_percent": 30, "width_of_hyperbolic_range_eV": 0.0, "absorption_of_a_small_sphere_in_water_um2_per_um3": {"400 to 700 nm": 9.3, "700 to 1350 nm": 3.9}, "mean_interband_ε2_from_800_to_2500_nm": 5.9}, "ground_state": {"method": "r²SCAN+rVV10", "program": "dft", "energy_above_hull_meV_per_atom": 62, "magnetic_order": "none"}, "notes_on_the_results": {"notes": ["In this method it is a semimetal, whose few free carriers depend on how the Fermi level is smeared. Their plasma energy comes out about 1.0 eV (0.8 along a, 1.3 along b and 0.8 along c), which is too rough to count as a value, and the plasmon gets none either.", "Up to 8 eV, the mean ε₂ of the transitions between bands has a local peak of 15 at 2.5 eV. It is already over 1 at 0.3 eV, the lowest energy that is looked at, so no onset is given.", "At 633 nm, by axis, ε is 23 + 15i along a, 6.2 + 6.2i along b and 19 + 7.9i along c. Depending on the polarisation, it reflects 48% along a, 28% along b and 42% along c, a contrast of 19 points by the unrounded values.", "The absorption of a small sphere of it in water has no strong, clear peak between 0.5 and 5 eV, but rises to 61 μm² per μm³ by 5 eV. The sphere's plasmon needs ε₁ near −3.5 and a small ε₂.", "From 3.54 eV to 5.79 eV, ε₁ is negative for one polarisation and positive for another, and that is the widest of several such stretches. But to count as hyperbolic it has to be larger in size than ε₂ in both, and no such range is 0.05 eV wide. Within that stretch it comes nearest at 4.48 eV, where ε is −0.72 + 10i along a, 2.1 + 7.4i along b and −3.7 + 11i along c.", "The remaining notes are on the crystal's structure and ground state.", "The ground state's bands, in r²SCAN+rVV10, touch or overlap only slightly, and that functional can close a real gap."]}, "run_times": {"this_property": ["r²SCAN+rVV10 single point with independent-particle optics (12 atoms, 200 k-points, 100-point k-mesh for the optics, 164 bands, k·p interpolation between the k-points): 54 s on 16 vCPUs (Intel Xeon)."]}}